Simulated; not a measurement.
{"formula": "CrGeS3", "space_group": "P2_1/m", "property": "effective masses", "method": {"name": "r²SCAN+rVV10 without spin–orbit coupling or phonons, as the bare bands' conductivity masses, averaged over each edge's carriers at 300 K", "program": "The DFT code and BoltzTraP2 26.3.1"}, "notes": ["The layers lie in the ab plane.", "A carrier's mass is the harmonic mean over directions.", "The distance to the next band is the least at one k-point, among the states within 0.1 eV of the edge.", "The moments are held in their order, which a real crystal may have lost at 300 K. Another order, even of nearly the same energy, can halve or double a heavy mass.", "The remaining notes are on the crystal's structure and ground state.", "r²SCAN+rVV10 can choose the wrong magnetic order, or give one to a crystal that really has none."], "caution": "Some of these results are doubtful; see the notes after them.", "structure": {"cell": {"a": 6.154, "b": 3.502, "c": 8.703, "beta": 91.22}, "sites": [["Cr", "2e", 0.0748, 0.25, 0.1621], ["Ge", "2e", 0.4291, 0.25, 0.7968], ["S", "2e", 0.081, 0.25, 0.6901], ["S", "2e", 0.3929, 0.25, 0.3286], ["S", "2e", 0.7599, 0.25, 0.99]], "relaxed_in": "r²SCAN+rVV10", "starting_structure": "a calculated one from the Alexandria database"}, "values": {"electron_mass_mₑ": 3.0, "electron_masses_by_direction_mₑ": {"along b": 1.8, "at 6° from the normal to the bc plane": 2.9, "at 6° from c": 11}, "electron_mass_within_layers_mₑ": 2.2, "electron_density_of_states_mass_mₑ": 4.2, "effective_density_of_conduction_states_at_300_K_per_cm3": 2.2e+20, "distance_to_the_next_conduction_band_of_its_spin_eV": 0.0, "hole_mass_mₑ": 1.5, "hole_masses_by_direction_mₑ": {"at 22° from a": 0.92, "along b": 1.7, "at 12° from [101]": 3.4}, "hole_mass_within_layers_mₑ": 1.3, "hole_density_of_states_mass_mₑ": 1.8, "effective_density_of_valence_states_at_300_K_per_cm3": 6.2e+19, "distance_to_the_next_valence_band_of_its_spin_eV": 0.05}, "ground_state": {"method": "r²SCAN+rVV10", "program": "dft", "energy_above_hull_meV_per_atom": 46, "magnetic_order": "antiferromagnetic"}, "notes_on_the_results": {"notes": ["The gap of these bands, 0.25 eV, is well under HSE06's, 0.43, but HSE06 can overstate the gaps of such compounds, so either may be the nearer.", "The real crystal may be a metal, without these band edges.", "The magnetic cell is twice as large as the crystal's primitive cell. That folds the bands, so the next band can be the same one, brought from another wavevector.", "The remaining notes are on the crystal's structure and ground state.", "Another structure of this formula, one built by analogy with a form of CrGeTe₃, in space group R-3, lies 17 meV per atom below the crystal.", "Against the structure on which the magnetic orders were first compared, the lowest one's relaxation strains the crystal by up to 1.3% and shifts atoms by up to 0.08 Å.", "Calculated moments can open a gap as narrow as this crystal's in one that is really a metal, as r²SCAN's do in TaSe₂, though a real gap may also be wider."], "on_the_method": {"known_error": "We have no test on magnets or on bands as narrow as its electrons', whose masses depend strongly on the functional, and whose real carriers often hop as small polarons."}}, "run_times": {"this_property": ["r²SCAN+rVV10 single point with band energies, 7 runs (20 atoms, 108 k-points, spin-polarised): from 21 s (bands at 10 k-points) to 72 s (bands at 320 k-points) on 16 vCPUs (AMD EPYC), summing to 5.4 min.", "BoltzTraP2, band interpolation and Boltzmann transport (20 atoms, 8 bands, 557 irreducible k-points): 21 s on 4 vCPUs (Intel Xeon).", "Together these used 88 vCPU-minutes."]}}